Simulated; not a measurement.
{"formula": "CsNaAg2Se2", "space_group": "P-3m1", "property": "relaxed structure and formation energy", "method": {"name": "r²SCAN+rVV10", "program": "dft"}, "notes": ["A learned potential took the relaxation's first steps, and DFT finished it. No distortion of lower symmetry was looked for, except any that an order of spins or orbitals brings, so the crystal may be unstable against one.", "The hull is built from a list of measured and predicted phases of these elements, in the same method. Most of those were relaxed by a learned potential and then loosely by DFT, which in a few left the potential's cell as it was.", "In our tests the cohesive energies of 22 transition metals missed by 0.4 eV per atom on average, and a compound carries its elements' errors in proportion.", "The formation energy is relative to bcc Cs, bcc Na, fcc Ag and trigonal Se.", "Our list of phases has no other structure of this formula, so none was compared.", "r²SCAN+rVV10 puts Cu's and Ag's filled d levels too high, so such a compound's gap is typically 0.6 to 1.1 eV too narrow, and can close."], "caution": "Some of these results are doubtful; see the notes after them.", "values": {"formation_energy_eV_per_atom": -0.766, "energy_above_hull_meV_per_atom": 22, "cohesive_energy_eV_per_atom": 3.04, "band_gap_eV": 0.65, "gap_is_direct": true, "least_direct_gap_eV": 0.65, "density_g_per_cm3": 5.62, "volume_Å3_per_atom": 26.08, "magnetic_order": "none", "dimensions_of_bonding": 3, "is_polar": false, "nearest_neighbours_Å": {"Ag–Se": 2.65, "Na–Ag": 3.04, "Cs–Se": 3.68}, "neighbours": {"Cs": "6 Se at 3.68 Å [CsSe₆ octahedron, angles 77 to 103°]", "Na": "6 Ag at 3.04 Å and 6 Se at 3.17 Å [NaSe₆ octahedron]", "Ag": "4 Se (3 at 2.65 and 1 at 3.29 Å) and 3 Na at 3.04 Å [AgSe₄, with angles of 95 and 119°]", "Se": "4 Ag (3 at 2.65 and 1 at 3.29 Å), 3 Na at 3.17 Å and 3 Cs at 3.68 Å"}, "shortest_distances_of_other_pairs_Å": {"Cs–Ag": 3.86}, "lowest_mixture_of_other_formulas": [{"formula": "CsAg3Se2", "space_group": "C2/m", "share_of_atoms": 0.667, "formation_energy_eV_per_atom": -0.534, "structure_is_from": "the Materials Project"}, {"formula": "Na2Se", "space_group": "Fm-3m", "share_of_atoms": 0.167, "formation_energy_eV_per_atom": -1.253, "structure_is_from": "the Materials Project"}, {"formula": "CsNaSe", "space_group": "P4/nmm", "share_of_atoms": 0.167, "formation_energy_eV_per_atom": -1.339, "structure_is_from": "the Materials Project"}], "energy_above_that_mixture_meV_per_atom": 22}, "structure": {"cell": {"a": 4.563, "c": 8.678}, "sites": [["Cs", "1a", 0, 0, 0], ["Na", "1b", 0, 0, 0.5], ["Ag", "2d", "1/3", "2/3", 0.3252], ["Se", "2d", "1/3", "2/3", 0.7038]], "relaxed_in": "r²SCAN+rVV10", "before_relaxation": {"source": "a calculated one from the Alexandria database", "space_group": "P-3m1", "cell": {"a": 4.603, "c": 9.104}, "sites": [["Cs", "1a", 0, 0, 0], ["Na", "1b", 0, 0, 0.5], ["Ag", "2d", "1/3", "2/3", 0.3163], ["Se", "2d", "1/3", "2/3", 0.7072]]}}, "notes_on_the_results": {"notes": ["With a gap as narrow as this crystal's, r²SCAN+rVV10 can put the wrong valley lowest, as it does in Ge.", "Through its 6 Se, Na shares faces with 6 Ag, edges with 6 Na, and corners with 6 Ag. Through its 4 Se, Ag shares faces with 3 Na, edges with 3 Ag, and corners with 3 Na and 6 Ag (Ag–Se–Ag 119°). That count leaves out Cs.", "No moments survive from a start with parallel spins.", "The band gap is direct, at Γ."], "on_the_method": {"known_error": "On compounds with a large volume per atom in our tests, it missed measured formation enthalpies by 0.06 eV per atom and volumes by 1.7% on average. Its competing phases and elements may have used any of our builds. Put on one zero, their energies agreed within 0.13 meV per atom in nine of ten, but about one magnetic run in fifty ended in another state."}}, "run_times": {"relaxation_and_ground_state": ["The learned potential PET-MAD, first guess at the structure, which DFT may not use (6 atoms): 11 s on 4 vCPUs (Intel Xeon).", "r²SCAN+rVV10 single point, 2 runs (6 atoms): 9 s (75 k-points, spin-polarised) and 13 s (288 k-points) on 4 vCPUs (Intel Xeon).", "r²SCAN+rVV10 relaxation (6 atoms, 196 k-points, 6 steps): 19 s on 4 vCPUs (Intel Xeon).", "r²SCAN+rVV10 single point with band energies, 2 runs (6 atoms, 196 k-points): 11 s (bands at 112 k-points) and 12 s (bands at 3 k-points) on 4 vCPUs.", "Together these used 5.0 vCPU-minutes."]}}